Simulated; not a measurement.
{"formula": "TaNbCrMn", "space_group": "P4mm", "property": "optical response and colour of a metal", "method": {"name": "r²SCAN", "program": "dft", "known_error": "In our tests on 21 metals, its reflectance near 633 nm missed the measured one by 4 percentage points in the median, but by 19 to 28 in copper, TiN and AuAl₂, and in an earlier test by 38 in VN."}, "notes": ["The spectrum is that of independent particles, without local fields or spin–orbit coupling. The free electrons' damping isn't calculated, but taken as 0.1 eV. The transitions between bands are smeared by 0.1 eV, and their lifetimes, which would smooth peaks and dips, are left out.", "A reflectance is a flat surface's at normal incidence, and the colour is that of its mirror reflection in daylight. They and ε are means over polarisations. The film is free-standing and has that mean ε, and the sunlight is AM1.5G. The sphere is far smaller than the wavelength, and a value for a range is a mean over photon energy.", "These are the figures of the magnetic order that is given, and can change much with that order. The plasma energy and colour can be far off if the moments are false.", "The lowest plasmon is taken as the first energy at which ε₁ rises through zero with an ε₂ under 2, or under 5 if that zero is sharp. The strongest peak of energy loss can lie far higher. Over 8 eV ε₁ often grazes zero, so the plasmon can be many eV wide, and another zero could have counted. Its energy hasn't been tested against measurement.", "The remaining notes are on the crystal's structure and ground state.", "r²SCAN puts the magnetic metals Cr, Fe and Co too low in energy beside many of their compounds, so one that has been made can seem unstable, most of all where that element is among its competing phases.", "r²SCAN can give a metal moments that are too large, or that the real one lacks, and can choose the wrong order."], "structure": {"cell": {"a": 3.068, "c": 6.164}, "sites": [["Ta", "1a", 0, 0, 0], ["Nb", "1a", 0, 0, 0.4944], ["Cr", "1b", 0.5, 0.5, 0.747], ["Mn", "1b", 0.5, 0.5, 0.2466]], "relaxed_in": "r²SCAN", "starting_structure": "a calculated one from the Alexandria database"}, "values": {"unscreened_plasma_energy_of_free_electrons_eV": 5.61, "least_unscreened_plasma_energy_over_polarisations_eV": 5.41, "polarisation_of_plasmon_and_onset": "none, as they are those of the mean ε", "lowest_plasmon_eV": 11.14, "interband_onset_eV": null, "reflectance_percent": {"450 nm": 60, "550 nm": 56, "633 nm": 55, "650 nm": 55}, "permittivity_at_633_nm": {"ε1": 13, "ε2": 29}, "interband_ε2": {"0.5 eV": 24, "0.75 eV": 26, "1 eV": 23, "1.25 eV": 22, "1.5 eV": 24, "2 eV": 28, "3 eV": 28, "5 eV": 16}, "colour_CIELAB": {"L*": 80, "a*": 0, "b*": -3, "C*": 3}, "sunlight_absorbed_by_an_opaque_piece_percent": 41, "daylight_through_a_10_nm_film_percent": 13, "width_of_hyperbolic_range_eV": 0.0, "absorption_of_a_small_sphere_in_water_um2_per_um3": {"400 to 700 nm": 7.7, "700 to 1350 nm": 4.6}, "mean_interband_ε2_from_800_to_2500_nm": 24}, "ground_state": {"method": "r²SCAN", "program": "dft", "energy_above_hull_meV_per_atom": 96, "magnetic_order": "ferromagnetic"}, "notes_on_the_results": {"notes": ["The free electrons' plasma energy is 5.61 eV (5.7 across c and 5.4 along c). The mean ε₁ first rises through zero at 1.10 eV, but with an ε₂ of 24 that is too damped to count as a plasmon. The lowest zero that is sharp, or has little loss, is the plasmon at 11.14 eV.", "Up to 8 eV, the mean ε₂ of the transitions between bands has a local peak of 33 at 2.5 eV. It is already over 1 at 0.3 eV, the lowest energy that is looked at, so no onset is given. A clear window, in which it stays under 1 just above the plasmon, is looked for only where the plasmon lies under 5 eV.", "The absorption of a small sphere of it in water has no strong, clear peak between 0.5 and 5 eV, but rises to 33 μm² per μm³ by 5 eV. The sphere's plasmon needs ε₁ near −3.5 and a small ε₂.", "From 1.07 eV to 1.12 eV, ε₁ is negative for one polarisation and positive for another. But to count as hyperbolic it has to be larger in size than ε₂ in both, and no such range is 0.05 eV wide. Within that stretch it comes nearest at 1.08 eV, where ε is −1.9 + 26i across c and 1.3 + 21i along c."]}, "run_times": {"this_property": ["r²SCAN single point with independent-particle optics (4 atoms, 3,600 k-points, 1,800-point k-mesh for the optics, 68 bands, k·p interpolation between the k-points, spin-polarised): 2.5 min on 4 vCPUs (AMD EPYC)."]}}